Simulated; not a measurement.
{"formula": "Li8Mn4O11", "space_group": "P1", "property": "band gap", "method": {"name": "HSE06, without phonons or spin–orbit coupling", "program": "dft", "known_error": "In our tests on 44 magnetic insulators of 3d metals, HSE06 missed the measured gap, mostly an edge of absorption, by 0.7 eV on average, and was usually too wide."}, "notes": ["Excitations within a partly filled d shell can absorb light far below this gap.", "The remaining notes are on the crystal's structure and ground state.", "r²SCAN+U can choose the wrong magnetic order, or give one to a crystal that really has none."], "values": {"band_gap_eV": 3.32, "gap_type": null, "least_direct_gap_eV": null, "sizes_of_the_largest_moments_within_atomic_spheres_μB": {"Mn": 3.16}}, "structure": {"cell": {"a": 4.948, "b": 5.027, "c": 8.575, "alpha": 73.48, "beta": 84.38, "gamma": 80.36}, "sites": [["Li", "1a", 0, 0, 0], ["Li", "1a", 0.0043, 0.7239, 0.3165], ["Li", "1a", 0.2631, 0.4739, 0.08], ["Li", "1a", 0.4922, 0.8927, 0.143], ["Li", "1a", 0.5028, 0.5492, 0.4845], ["Li", "1a", 0.5487, 0.1967, 0.8071], ["Li", "1a", 0.7574, 0.971, 0.5628], ["Li", "1a", 0.9869, 0.4112, 0.6165], ["Mn", "1a", 0.2561, 0.8168, 0.7297], ["Mn", "1a", 0.2609, 0.1393, 0.3986], ["Mn", "1a", 0.7445, 0.6309, 0.8997], ["Mn", "1a", 0.7597, 0.2988, 0.2299], ["O", "1a", 0.118, 0.101, 0.2027], ["O", "1a", 0.1495, 0.788, 0.5249], ["O", "1a", 0.3649, 0.8496, 0.9271], ["O", "1a", 0.3616, 0.1874, 0.5923], ["O", "1a", 0.4021, 0.4759, 0.2782], ["O", "1a", 0.6174, 0.9637, 0.3478], ["O", "1a", 0.6158, 0.5869, 0.7071], ["O", "1a", 0.6552, 0.2716, 0.0266], ["O", "1a", 0.8685, 0.6427, 0.1016], ["O", "1a", 0.8909, 0.9637, 0.7819], ["O", "1a", 0.8995, 0.3398, 0.4203]], "relaxed_in": "r²SCAN+U (U = 1.7 eV on Mn)", "starting_structure": "a calculated one from the Open Quantum Materials Database"}, "ground_state": {"method": "r²SCAN+U", "program": "dft", "energy_above_hull_meV_per_atom": 13, "band_gap_eV": 2.15, "magnetic_order": "antiferromagnetic"}, "notes_on_the_results": {"notes": ["Whether the gap is direct is left open, since the calculated cell, of 46 atoms, is nearly 4 copies of a smaller one, whose bands it folds together."]}, "run_times": {"this_property": ["HSE06 single point with band energies (46 atoms, 20 k-points, bands at 7 k-points, spin-polarised): 5.5 min on 16 vCPUs (Intel Xeon)."]}}